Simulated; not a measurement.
{"formula": "RaSn3Br8", "space_group": "R-3m", "property": "relaxed structure and formation energy", "method": {"name": "r²SCAN+rVV10", "program": "our DFT code", "known_error": "On layered crystals in our tests, it missed measured formation enthalpies by 0.08 eV per atom and volumes by 1.9% on average."}, "notes": ["A learned potential took the relaxation's first steps, and DFT finished it. No distortion of lower symmetry was looked for, except any that an order of spins or orbitals brings, so the crystal may be unstable against one.", "The values with spin–orbit coupling rest on a further run, with no atom moved. All the others leave it out. In our tests on six compounds, our DFT code and VASP differed by 0.01 eV per atom on average in the coupling's effect on the formation energy.", "The hull is built from a list of measured and predicted phases of these elements, in the same method. Most of those were relaxed by a learned potential and then loosely by DFT, which in a few left the potential's cell as it was.", "A label such as Br1 counts that element's sites, in the structure's order.", "The formation energy is relative to bcc Ra, grey Sn and solid Br₂.", "Our list of phases has no other structure of this formula, so none was compared.", "Nearly all the compounds of Ra from which the hull is built are copies of like elements' compounds, so a missing competing phase is likelier than usual.", "Radium has no stable isotope, so this crystal is radioactive.", "The gap of a halide in r²SCAN+rVV10 is typically 25 to 35% too narrow, by our tests."], "values": {"formation_energy_eV_per_atom": -1.162, "energy_above_hull_meV_per_atom": 90, "cohesive_energy_eV_per_atom": 3.16, "band_gap_eV": 2.15, "gap_is_direct": false, "least_direct_gap_eV": 2.45, "density_g_per_cm3": 4.75, "volume_Å3_per_atom": 35.56, "magnetic_order": "none", "formation_energy_with_spin_orbit_eV_per_atom": -1.151, "band_gap_with_spin_orbit_eV": 2.09, "least_direct_gap_with_spin_orbit_eV": 2.38, "dimensions_of_bonding": 2, "is_polar": false, "nearest_neighbours_Å": {"Sn–Br": 2.97, "Ra–Br": 3.27}, "neighbours": {"Ra": "8 Br (6 at 3.27 and 2 at 4.08 Å)", "Sn": "6 Br (4 at 2.97 and 2 at 3.12 Å) [SnBr₆ octahedron, angles 80 to 100°]", "Br1": "3 Sn at 3.12 Å and 1 Ra at 4.08 Å", "Br2": "2 Sn at 2.97 Å and 1 Ra at 3.27 Å"}, "lowest_mixture_of_other_formulas": [{"formula": "SnBr2", "space_group": "Pnma", "share_of_atoms": 0.75, "formation_energy_eV_per_atom": -0.832, "structure_is_from": "the Materials Project"}, {"formula": "RaBr2", "space_group": "Pnma", "share_of_atoms": 0.25, "formation_energy_eV_per_atom": -2.511, "structure_is_by_analogy": true}], "energy_above_that_mixture_meV_per_atom": 90}, "structure": {"cell": {"a": 9.325, "c": 16.997}, "sites": [["Ra", "3a", 0, 0, 0], ["Sn", "9e", 0.5, 0, 0], ["Br", "6c", 0, 0, 0.24], ["Br", "18h", 0.1525, 0.8475, 0.5803]], "relaxed_in": "r²SCAN+rVV10", "before_relaxation": {"source": "a guess, made by putting other elements into another crystal's structure, with its cell estimated from like compounds, by learned potentials and a fit to DFT's volumes", "space_group": "R-3m", "cell": {"a": 9.13, "c": 19.128}, "sites": [["Ra", "3a", 0, 0, 0], ["Sn", "9e", 0.5, 0, 0], ["Br", "6c", 0, 0, 0.2476], ["Br", "18h", 0.1525, 0.8475, 0.5833]]}}, "notes_on_the_results": {"notes": ["Through its 8 Br, Ra shares edges with 6 Sn, and corners with 6 Sn. Through its 6 Br, Sn shares edges with 2 Ra and 4 Sn, and corners with 2 Ra.", "The strongest bonds, judged by their lengths, form layers, and the shortest contact between those is Br–Br at 3.68 Å.", "No moments survive from a start with parallel spins.", "The band gap is indirect, from the zone-boundary point k = (0, 0.5, 1) to Γ. The least direct gap lies at the zone-boundary point k = (0, 0, 1.5). Here k is in the reciprocal axes of the conventional cell."]}, "run_times": {"relaxation_and_ground_state": ["The learned potential PET-MAD, first guess at the structure, which DFT may not use (12 atoms): 13 s on 4 vCPUs (AMD EPYC).", "Our DFT code, r²SCAN+rVV10 single point, 2 runs (12 atoms, 3×3×3 k-mesh): 27 s and 59 s (spin-polarised) on 4 vCPUs (Intel Xeon).", "Our DFT code, r²SCAN+rVV10 relaxation (12 atoms, 3×3×3 k-mesh, 17 steps): 7.3 min on 4 vCPUs (Intel Xeon).", "Our DFT code, r²SCAN+rVV10 relaxation (12 atoms, 108 k-points, 2 steps): 22 s on 16 vCPUs (Intel Xeon).", "Our DFT code, r²SCAN+rVV10 single point with band energies, 2 runs (12 atoms, 3×3×3 k-mesh): 10 s (bands at 29 k-points) and 14 s (bands at 42 k-points) on 16 vCPUs (Intel Xeon).", "Our DFT code, r²SCAN+rVV10 single point with band energies (12 atoms, 3×3×3 k-mesh, bands at 11 k-points): 39 s on 4 vCPUs (Intel Xeon).", "Our DFT code, r²SCAN+rVV10+SOC single point with band energies (12 atoms, 3×3×3 k-mesh, bands at 9 k-points): 46 s on 16 vCPUs (Intel Xeon).", "Together these used 63 vCPU-minutes."]}}